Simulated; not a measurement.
{"material": "MoIr₃ on ZnO(10-10)", "family": "contacts to zinc oxide and gallium oxide", "design": {"semiconductor": "ZnO", "face": "(10-10)", "contact": "MoIr3"}, "name": "MoIr₃ on ZnO(10-10)", "semiconductor": "ZnO", "semiconductor_face": "(10-10)", "contact": "MoIr3", "contact_structure": "relaxed from COD 1523680", "contact_space_group": "P6_3/mmc", "spin": "none, so any magnetic order is left out", "terminating_element": null, "segregated_element": null, "method": "Periodic cells of alternating semiconductor and contact, each with two interfaces and its own orientation of the contact, which takes the strain. The learned potential PET-MAD chose each cell's endings and arrangement. Our DFT code then relaxed all but the semiconductor's middle in r²SCAN (PAW, 480 eV). A barrier joins r²SCAN's Fermi level to the bulk's HSE06 band edges through the electrostatic potential in that middle, with spin–orbit coupling in the valence edge. It and the interface energy are means of the cell's two interfaces. The interface energy is against the bulk semiconductor and the strained contact, whose strain energy is the learned potential's, at the chemical potentials given, which are in the middle of any range that is left free, and against the pure element for any added atoms. That with no reservoir has each cell at the potentials that favour it least, of those that the two crystals allow. A relaxation has settled once its forces are under 0.12 eV/Å and the next step promises under 0.03 eV, or once they are under 0.35 eV/Å and two steps have gained under 0.03 eV.", "check_against_measurements": {"summary": "This method failed its comparison with measurements on such contacts. Against published electron barriers of 28 contacts on ZnO and β-Ga₂O₃, it was 0.57 eV off (root mean square), and 0.28 eV too low on average. The difference between two contacts was 0.75 eV off, which is worse than the 0.25 eV of predicting none, as it makes barriers vary with the metal far more than measured ones do. Compounds and interface energies are unchecked. That comparison came before the search was made to favour stoichiometric faces, and a rerun of most of its cases was still worse than predicting none. The calculated gaps of ZnO and β-Ga₂O₃ are only 2.50 and 4.19 eV, against a measured 3.35 (as quoted in Allen's thesis, University of Canterbury, 2008) and 4.88 (as quoted by Mock et al., Physical Review B 96, 245205, 2017), so hole barriers are probably too low. So these values are this method's, and aren't known to be a real contact's.", "properties": {}}, "notes": ["every interface is clean and at 0 K; the search lets the outer 3 to 4 Å of each crystal mix, which for a reactive metal can take up most or all of the contact, as that may be only 11 Å thick", "the search is short and can miss the lowest arrangement, and the barriers have no image lowering or band bending", "the k-mesh is shifted to leave out the zone's centre, so states at a band's very edge aren't sampled; a negative barrier means that the Fermi level lies in the band, and its size is rough", "VASP supplied the band edges' small steps from the k-mesh to the true extrema, and the spin–orbit shift", "in choosing the cells, any more or less O than a stoichiometric face has was priced at whichever end of the semiconductor's range of chemical potentials favours it least"], "caution": "Some of these results are doubtful; see the notes after them.", "electron_barrier_eV": 0.06, "hole_barrier_eV": 2.44, "hse06_band_gap_eV": 2.5, "interface_energy_J_per_m2": 2.21, "interface_energy_with_no_reservoir_J_per_m2": 2.29, "values_are": "means over the cells", "cells_without_a_result": 0, "barrier_standard_error_eV": 0.16, "barrier_standard_error_is": "from the 0.27 eV by which such a contact's cells usually scatter", "chemical_potentials_against_the_elements_eV": {"Zn": -1.64, "O": -1.64, "Mo": -0.72, "Ir": -0.24}, "cells": [{"contact_face": "(10-10)", "contact_strains_percent": [-1.6, -5.0], "area_angstrom2": 67.7, "formula": "Ir54Mo18O67Zn67", "electron_barrier_eV": -0.01, "hole_barrier_eV": 2.51, "interface_energy_J_per_m2": 1.97, "rough_electron_barriers_at_the_semiconductors_upper_and_lower_faces_from_the_field_in_its_middle_eV": [-0.18, 0.16], "k_mesh": [6, 2, 1], "largest_force_eV_per_angstrom": 0.058, "relaxation_settled": true, "thickest_mixed_layer_angstrom": 0.0, "contact_atoms": 72, "contact_atoms_over_3.6_angstrom_from_the_semiconductors": 49, "structure_from_the_learned_potential": {"lattice_angstrom": [[0.0, 5.226, 0.0], [-12.955, 0.0, 0.0], [3.793, -0.098, 39.129]], "species": ["Ir", "Ir", "Ir", "Mo", "Mo", "Mo", "Ir", "Ir", "Ir", "Ir", "Ir", "Ir", "Ir", "Ir", "Ir", "Ir", "Ir", "Ir", "Ir", "Ir", "Ir", "Mo", "Mo", "Mo", "Zn", "Zn", "O", "O", "O", "O", "Zn", "Zn", "Zn", "Zn", "Zn", "O", "O", "O", "O", "Zn", "O", "O", "O", "Zn", "Zn", "Zn", "Zn", "O", "O", "O", "Zn", "Zn", "O", "O", "Zn", "Zn", "Zn", "O", "Zn", "O", "Zn", "O", "Zn", "O", "Zn", "O", "Zn", "O", "Zn", "O", "Zn", "O", "Zn", "O", "Zn", "O", "Zn", "O", "Zn", "O", "Zn", "O", "Zn", "O", "Zn", "O", "Zn", "O", "Zn", "O", "Zn", "O", "Zn", "O", "Zn", "O", "Zn", "O", "Zn", "O", "Zn", "O", "Zn", "O", "Zn", "O", "Zn", "O", "Zn", "O", "Zn", "O", "Zn", "O", "Zn", "O", "Zn", "O", "Zn", "O", "Zn", "Zn", "Zn", "O", "O", "O", "O", "Zn", "Zn", "Zn", "Zn", "Zn", "O", "O", "O", "O", "O", "O", "O", "O", "Zn", "Zn", "Zn", "Zn", "Zn", "Zn", "Zn", "Zn", "O", "O", "O", "O", "O", "O", "O", "Zn", "Zn", "Zn", "Mo", "Mo", "Mo", "Ir", "Ir", "Ir", "Ir", "Ir", "Ir", "Ir", "Ir", "Ir", "Ir", "Ir", "Ir", "Ir", "Ir", "Ir", "Mo", "Mo", "Mo", "Ir", "Ir", "Ir", "Ir", "Ir", "Ir", "Mo", "Mo", "Mo", "Ir", "Ir", "Ir", "Ir", "Ir", "Ir", "Ir", "Ir", "Ir", "Ir", "Ir", "Ir", "Mo", "Mo", "Mo", "Ir", "Ir", "Ir"], "cartesian_positions_angstrom": [[-12.962, 0.664, -15.685], [-8.644, 0.664, -15.654], [-4.325, 0.664, -15.647], [-0.007, 3.28, -15.594], [-8.64, 3.275, -15.564], [-4.33, 3.275, -15.563], [-2.16, 1.97, -14.87], [-10.805, 1.97, -14.874], [-2.165, 4.585, -14.854], [-10.803, 4.585, -14.857], [-6.483, 1.969, -14.821], [-6.484, 4.583, -14.814], [-8.647, 1.974, -13.194], [-4.318, 1.976, -13.191], [-12.958, 1.963, -13.205], [-12.959, 4.565, -13.2], [-8.647, 4.55, -13.177], [-4.321, 4.55, -13.175], [-2.189, 0.662, -12.536], [-10.778, 0.662, -12.536], [-6.484, 0.656, -12.466], [-10.904, 3.246, -12.211], [-2.066, 3.245, -12.211], [-6.497, 3.216, -12.021], [-8.034, 0.079, -10.44], [-4.927, 0.071, -10.438], [-7.823, 3.275, -10.304], [-5.13, 3.273, -10.306], [-1.75, 3.259, -10.272], [-11.211, 3.263, -10.269], [-1.643, 0.15, -10.192], [-11.317, 0.153, -10.192], [-9.469, 2.601, -9.42], [-3.488, 2.599, -9.417], [-12.958, 2.631, -9.433], [-9.601, 0.635, -9.335], [-3.356, 0.633, -9.334], [-12.958, 0.661, -9.281], [-6.479, 0.61, -9.237], [-6.473, 2.533, -9.074], [-9.688, 3.226, -7.558], [-3.269, 3.225, -7.554], [-12.956, 3.237, -7.569], [-9.682, 5.21, -7.467], [-3.277, 5.208, -7.467], [-6.48, 5.21, -7.396], [-12.957, 5.213, -7.404], [-6.478, 3.248, -7.303], [-11.314, 0.625, -6.558], [-1.644, 0.625, -6.557], [-11.324, 2.615, -6.596], [-1.633, 2.614, -6.594], [-4.849, 0.63, -6.504], [-8.109, 0.63, -6.504], [-8.143, 2.599, -6.482], [-4.814, 2.599, -6.481], [-4.859, 0.002, -4.638], [-4.849, 3.255, -4.646], [-1.625, 0.003, -4.666], [-1.618, 3.24, -4.721], [-11.331, 0.003, -4.666], [-11.337, 3.24, -4.722], [-8.097, 0.002, -4.638], [-8.105, 3.255, -4.647], [-6.478, 2.62, -3.74], [-6.478, 0.64, -3.74], [-3.239, 2.62, -3.74], [-3.239, 0.64, -3.74], [0.0, 2.62, -3.74], [0.0, 0.64, -3.74], [-9.716, 2.62, -3.74], [-9.716, 0.64, -3.74], [-3.239, 0.008, -1.87], [-3.239, 3.253, -1.87], [0.0, 0.008, -1.87], [0.0, 3.253, -1.87], [-9.716, 0.008, -1.87], [-9.716, 3.253, -1.87], [-6.478, 0.008, -1.87], [-6.478, 3.253, -1.87], [-4.858, 2.62, -0.935], [-4.858, 0.64, -0.935], [-1.619, 2.62, -0.935], [-1.619, 0.64, -0.935], [-11.336, 2.62, -0.935], [-11.336, 0.64, -0.935], [-8.097, 2.62, -0.935], [-8.097, 0.64, -0.935], [-1.619, 0.008, 0.935], [-1.619, 3.253, 0.935], [-11.336, 0.008, 0.935], [-11.336, 3.253, 0.935], [-8.097, 0.008, 0.935], [-8.097, 3.253, 0.935], [-4.858, 0.008, 0.935], [-4.858, 3.253, 0.935], [-3.239, 2.62, 1.87], [-3.239, 0.64, 1.87], [0.0, 2.62, 1.87], [0.0, 0.64, 1.87], [-9.716, 2.62, 1.87], [-9.716, 0.64, 1.87], [-6.478, 2.62, 1.87], [-6.478, 0.64, 1.87], [0.0, 0.008, 3.74], [0.0, 3.253, 3.74], [-9.716, 0.008, 3.74], [-9.716, 3.253, 3.74], [-6.478, 0.008, 3.74], [-6.478, 3.253, 3.74], [-3.239, 0.008, 3.74], [-3.239, 3.253, 3.74], [-1.622, 2.608, 4.633], [-1.612, 0.631, 4.69], [-11.336, 2.604, 4.634], [-11.336, 0.623, 4.725], [-8.094, 2.608, 4.632], [-8.104, 0.631, 4.69], [-4.858, 2.617, 4.652], [-4.858, 0.637, 4.674], [-4.856, 5.224, 6.532], [-8.125, 5.224, 6.552], [-1.59, 5.224, 6.553], [-11.334, 3.245, 6.508], [-1.615, 3.247, 6.503], [-8.097, 3.247, 6.503], [-4.856, 3.241, 6.534], [-11.336, 5.226, 6.603], [-0.006, 2.59, 7.365], [-9.706, 2.589, 7.364], [-3.225, 2.591, 7.405], [-6.486, 2.591, 7.404], [-6.492, 0.618, 7.46], [-3.223, 0.617, 7.463], [-9.714, 0.62, 7.592], [-12.956, 0.62, 7.594], [-12.935, 3.269, 9.227], [-9.73, 3.268, 9.226], [-3.18, 3.23, 9.284], [-6.53, 3.228, 9.284], [-6.416, 5.195, 9.325], [-3.299, 5.196, 9.331], [-9.628, 5.221, 9.489], [-0.083, 5.222, 9.491], [-11.333, 2.527, 9.927], [-4.855, 2.52, 10.04], [-1.59, 2.575, 10.148], [-8.12, 2.573, 10.146], [-4.86, 0.631, 10.224], [-11.332, 0.654, 10.41], [-1.745, 0.628, 10.424], [-7.967, 0.627, 10.422], [-0.672, 3.185, 11.796], [-9.035, 3.183, 11.794], [-4.84, 3.287, 11.823], [-7.163, 0.484, 12.241], [-2.532, 0.485, 12.248], [-11.33, 0.515, 12.344], [-0.564, 3.175, 13.555], [-9.146, 3.176, 13.552], [-4.85, 3.184, 13.564], [-4.848, 0.581, 13.838], [-9.185, 0.564, 13.901], [-0.515, 0.564, 13.907], [-7.014, 1.884, 14.6], [-2.685, 1.884, 14.607], [-7.008, 4.474, 14.605], [-2.689, 4.474, 14.612], [-11.328, 4.457, 14.624], [-11.329, 1.892, 14.624], [-4.85, 4.493, 16.231], [-4.849, 1.856, 16.232], [-9.168, 4.49, 16.253], [-0.533, 4.489, 16.26], [-9.168, 1.862, 16.256], [-0.532, 1.862, 16.262], [-7.007, 3.176, 16.97], [-2.694, 3.176, 16.979], [-11.329, 3.176, 16.992], [-11.329, 0.564, 17.066], [-7.007, 0.563, 17.063], [-2.694, 0.563, 17.072], [-4.85, 3.178, 18.624], [-9.168, 3.179, 18.634], [-0.537, 3.179, 18.644], [-4.849, 0.566, 18.644], [-9.169, 0.566, 18.641], [-0.536, 0.566, 18.652], [-7.007, 1.878, 19.463], [-11.33, 1.878, 19.469], [-2.693, 1.878, 19.476], [-7.006, 4.477, 19.463], [-11.33, 4.477, 19.469], [-2.693, 4.476, 19.476], [-4.847, 1.879, 21.064], [-9.168, 1.88, 21.053], [-0.537, 1.878, 21.071], [-4.847, 4.48, 21.066], [-9.168, 4.479, 21.053], [-0.536, 4.48, 21.072], [-7.007, 0.567, 21.866], [-11.331, 0.567, 21.871], [-2.692, 0.566, 21.906], [-7.007, 3.183, 21.875], [-11.33, 3.183, 21.879], [-2.693, 3.181, 21.905]]}, "structure_relaxed_in_r2scan": {"lattice_angstrom": [[0.0, 5.226, 0.0], [-12.955, 0.0, 0.0], [3.791, -0.113, 39.168]], "species": ["Ir", "Ir", "Ir", "Mo", "Mo", "Mo", "Ir", "Ir", "Ir", "Ir", "Ir", "Ir", "Ir", "Ir", "Ir", "Ir", "Ir", "Ir", "Ir", "Ir", "Ir", "Mo", "Mo", "Mo", "Zn", "Zn", "O", "O", "O", "O", "Zn", "Zn", "Zn", "Zn", "Zn", "O", "O", "O", "O", "Zn", "O", "O", "O", "Zn", "Zn", "Zn", "Zn", "O", "O", "O", "Zn", "Zn", "O", "O", "Zn", "Zn", "Zn", "O", "Zn", "O", "Zn", "O", "Zn", "O", "Zn", "O", "Zn", "O", "Zn", "O", "Zn", "O", "Zn", "O", "Zn", "O", "Zn", "O", "Zn", "O", "Zn", "O", "Zn", "O", "Zn", "O", "Zn", "O", "Zn", "O", "Zn", "O", "Zn", "O", "Zn", "O", "Zn", "O", "Zn", "O", "Zn", "O", "Zn", "O", "Zn", "O", "Zn", "O", "Zn", "O", "Zn", "O", "Zn", "O", "Zn", "O", "Zn", "O", "Zn", "O", "Zn", "Zn", "Zn", "O", "O", "O", "O", "Zn", "Zn", "Zn", "Zn", "Zn", "O", "O", "O", "O", "O", "O", "O", "O", "Zn", "Zn", "Zn", "Zn", "Zn", "Zn", "Zn", "Zn", "O", "O", "O", "O", "O", "O", "O", "Zn", "Zn", "Zn", "Mo", "Mo", "Mo", "Ir", "Ir", "Ir", "Ir", "Ir", "Ir", "Ir", "Ir", "Ir", "Ir", "Ir", "Ir", "Ir", "Ir", "Ir", "Mo", "Mo", "Mo", "Ir", "Ir", "Ir", "Ir", "Ir", "Ir", "Mo", "Mo", "Mo", "Ir", "Ir", "Ir", "Ir", "Ir", "Ir", "Ir", "Ir", "Ir", "Ir", "Ir", "Ir", "Mo", "Mo", "Mo", "Ir", "Ir", "Ir"], "cartesian_positions_angstrom": [[-12.96, 0.679, -15.704], [-8.637, 0.679, -15.679], [-4.329, 0.679, -15.674], [-0.006, 3.292, -15.573], [-8.629, 3.291, -15.529], [-4.337, 3.292, -15.528], [-2.165, 1.99, -14.881], [-10.8, 1.99, -14.883], [-2.165, 4.598, -14.865], [-10.8, 4.598, -14.868], [-6.483, 1.987, -14.814], [-6.484, 4.598, -14.807], [-8.655, 1.978, -13.207], [-4.311, 1.979, -13.205], [-12.96, 1.97, -13.248], [-12.96, 4.591, -13.23], [-8.657, 4.581, -13.177], [-4.31, 4.581, -13.176], [-2.173, 0.684, -12.534], [-10.793, 0.684, -12.535], [-6.484, 0.679, -12.45], [-10.88, 3.266, -12.243], [-2.086, 3.267, -12.243], [-6.484, 3.23, -12.074], [-8.009, 0.084, -10.436], [-4.952, 0.084, -10.438], [-7.836, 3.289, -10.306], [-5.123, 3.29, -10.304], [-1.748, 3.262, -10.293], [-11.212, 3.261, -10.294], [-1.66, 0.152, -10.205], [-11.301, 0.153, -10.205], [-9.476, 2.604, -9.436], [-3.484, 2.604, -9.437], [-12.958, 2.628, -9.444], [-9.591, 0.641, -9.321], [-3.369, 0.641, -9.321], [-12.958, 0.658, -9.286], [-6.48, 0.618, -9.196], [-6.479, 2.543, -9.106], [-9.69, 3.227, -7.55], [-3.267, 3.227, -7.55], [-12.956, 3.238, -7.564], [-9.675, 5.213, -7.481], [-3.283, 5.213, -7.481], [-6.479, 5.201, -7.39], [-12.957, 5.218, -7.426], [-6.479, 3.241, -7.299], [-11.316, 0.624, -6.552], [-1.642, 0.624, -6.552], [-11.323, 2.611, -6.606], [-1.635, 2.611, -6.606], [-4.845, 0.628, -6.485], [-8.113, 0.628, -6.485], [-8.141, 2.594, -6.494], [-4.817, 2.594, -6.494], [-4.858, -0.004, -4.643], [-4.85, 3.251, -4.64], [-1.625, 0.002, -4.678], [-1.618, 3.239, -4.715], [-11.33, 0.002, -4.678], [-11.337, 3.239, -4.715], [-8.097, -0.004, -4.642], [-8.106, 3.251, -4.64], [-6.478, 2.62, -3.74], [-6.478, 0.64, -3.74], [-3.239, 2.62, -3.74], [-3.239, 0.64, -3.74], [0.0, 2.62, -3.74], [0.0, 0.64, -3.74], [-9.716, 2.62, -3.74], [-9.716, 0.64, -3.74], [-3.239, 0.008, -1.87], [-3.239, 3.253, -1.87], [0.0, 0.008, -1.87], [0.0, 3.253, -1.87], [-9.716, 0.008, -1.87], [-9.716, 3.253, -1.87], [-6.478, 0.008, -1.87], [-6.478, 3.253, -1.87], [-4.858, 2.62, -0.935], [-4.858, 0.64, -0.935], [-1.619, 2.62, -0.935], [-1.619, 0.64, -0.935], [-11.336, 2.62, -0.935], [-11.336, 0.64, -0.935], [-8.097, 2.62, -0.935], [-8.097, 0.64, -0.935], [-1.619, 0.008, 0.935], [-1.619, 3.253, 0.935], [-11.336, 0.008, 0.935], [-11.336, 3.253, 0.935], [-8.097, 0.008, 0.935], [-8.097, 3.253, 0.935], [-4.858, 0.008, 0.935], [-4.858, 3.253, 0.935], [-3.239, 2.62, 1.87], [-3.239, 0.64, 1.87], [0.0, 2.62, 1.87], [0.0, 0.64, 1.87], [-9.716, 2.62, 1.87], [-9.716, 0.64, 1.87], [-6.478, 2.62, 1.87], [-6.478, 0.64, 1.87], [0.0, 0.008, 3.74], [0.0, 3.253, 3.74], [-9.716, 0.008, 3.74], [-9.716, 3.253, 3.74], [-6.478, 0.008, 3.74], [-6.478, 3.253, 3.74], [-3.239, 0.008, 3.74], [-3.239, 3.253, 3.74], [-1.622, 2.607, 4.641], [-1.612, 0.631, 4.678], [-11.336, 2.604, 4.644], [-11.336, 0.622, 4.718], [-8.094, 2.607, 4.641], [-8.105, 0.631, 4.678], [-4.858, 2.615, 4.663], [-4.858, 0.637, 4.664], [-4.856, 5.224, 6.534], [-8.132, 5.223, 6.552], [-1.583, 5.223, 6.553], [-11.335, 3.248, 6.502], [-1.614, 3.248, 6.498], [-8.1, 3.248, 6.498], [-4.856, 3.242, 6.533], [-11.335, 5.226, 6.613], [-0.006, 2.594, 7.38], [-9.709, 2.594, 7.378], [-3.223, 2.591, 7.419], [-6.49, 2.591, 7.418], [-6.496, 0.621, 7.432], [-3.218, 0.62, 7.435], [-9.713, 0.625, 7.583], [-12.957, 0.625, 7.584], [-12.931, 3.274, 9.228], [-9.737, 3.274, 9.226], [-3.171, 3.232, 9.285], [-6.54, 3.232, 9.284], [-6.426, 5.198, 9.313], [-3.287, 5.199, 9.317], [-9.63, 5.224, 9.507], [-0.083, 5.225, 9.508], [-11.334, 2.54, 9.963], [-4.856, 2.525, 10.053], [-1.584, 2.58, 10.173], [-8.129, 2.579, 10.169], [-4.858, 0.639, 10.156], [-11.334, 0.657, 10.394], [-1.752, 0.633, 10.403], [-7.96, 0.632, 10.399], [-0.668, 3.175, 11.806], [-9.044, 3.177, 11.801], [-4.847, 3.267, 11.829], [-7.203, 0.487, 12.252], [-2.504, 0.487, 12.259], [-11.332, 0.527, 12.346], [-0.563, 3.18, 13.564], [-9.142, 3.18, 13.56], [-4.85, 3.188, 13.564], [-4.85, 0.587, 13.845], [-9.19, 0.567, 13.91], [-0.514, 0.566, 13.915], [-7.013, 1.878, 14.587], [-2.688, 1.878, 14.594], [-7.006, 4.49, 14.596], [-2.696, 4.49, 14.604], [-11.329, 4.473, 14.62], [-11.33, 1.883, 14.613], [-4.85, 4.489, 16.248], [-4.85, 1.873, 16.244], [-9.169, 4.485, 16.267], [-0.535, 4.485, 16.274], [-9.17, 1.876, 16.266], [-0.534, 1.876, 16.273], [-7.008, 3.179, 16.94], [-2.694, 3.179, 16.948], [-11.33, 3.179, 16.962], [-11.329, 0.567, 17.084], [-7.006, 0.567, 17.08], [-2.697, 0.566, 17.092], [-4.849, 3.179, 18.613], [-9.168, 3.18, 18.622], [-0.537, 3.18, 18.632], [-4.849, 0.568, 18.658], [-9.169, 0.568, 18.65], [-0.537, 0.567, 18.665], [-7.007, 1.881, 19.485], [-11.331, 1.881, 19.49], [-2.693, 1.88, 19.499], [-7.007, 4.478, 19.483], [-11.331, 4.478, 19.489], [-2.694, 4.477, 19.499], [-4.849, 1.881, 21.078], [-9.169, 1.882, 21.064], [-0.536, 1.881, 21.085], [-4.849, 4.482, 21.08], [-9.169, 4.482, 21.065], [-0.537, 4.481, 21.085], [-7.008, 0.568, 21.89], [-11.331, 0.568, 21.893], [-2.693, 0.567, 21.921], [-7.008, 3.184, 21.928], [-11.33, 3.184, 21.93], [-2.694, 3.181, 21.964]]}}, {"contact_face": "(10-11)", "contact_strains_percent": [-0.0, -5.0], "area_angstrom2": 67.7, "formula": "Ir52Mo20O64Zn64", "electron_barrier_eV": -0.07, "hole_barrier_eV": 2.57, "interface_energy_J_per_m2": 2.28, "rough_electron_barriers_at_the_semiconductors_upper_and_lower_faces_from_the_field_in_its_middle_eV": [-0.19, 0.05], "k_mesh": [6, 2, 1], "largest_force_eV_per_angstrom": 0.089, "relaxation_settled": true, "thickest_mixed_layer_angstrom": 0.0, "contact_atoms": 72, "contact_atoms_over_3.6_angstrom_from_the_semiconductors": 48, "structure_from_the_learned_potential": {"lattice_angstrom": [[0.0, 5.226, 0.0], [-12.955, 0.0, 0.0], [6.141, 0.128, 38.0]], "species": ["Mo", "Ir", "Mo", "Ir", "Ir", "Ir", "Ir", "Ir", "Ir", "Ir", "Ir", "Ir", "Ir", "Ir", "Mo", "Ir", "Mo", "Mo", "Ir", "Mo", "Zn", "Zn", "O", "Zn", "O", "O", "Zn", "O", "O", "O", "Zn", "Zn", "O", "Zn", "Zn", "O", "O", "O", "Zn", "Zn", "Zn", "O", "O", "Zn", "Zn", "O", "O", "O", "Zn", "O", "Zn", "Zn", "O", "O", "O", "O", "Zn", "Zn", "Zn", "Zn", "Zn", "O", "Zn", "O", "Zn", "O", "Zn", "O", "Zn", "O", "Zn", "O", "Zn", "O", "Zn", "O", "Zn", "O", "Zn", "O", "Zn", "O", "Zn", "O", "Zn", "O", "Zn", "O", "Zn", "O", "Zn", "O", "Zn", "O", "Zn", "O", "Zn", "O", "Zn", "O", "Zn", "O", "Zn", "O", "Zn", "O", "Zn", "O", "Zn", "O", "Zn", "O", "Zn", "O", "Zn", "O", "Zn", "O", "Zn", "O", "Zn", "O", "Zn", "O", "Zn", "Zn", "Zn", "O", "O", "Zn", "O", "O", "O", "O", "Zn", "Zn", "Zn", "Zn", "O", "O", "Zn", "Zn", "O", "O", "O", "O", "Zn", "Zn", "Ir", "Ir", "Mo", "Mo", "Mo", "Mo", "Ir", "Ir", "Ir", "Ir", "Ir", "Ir", "Ir", "Ir", "Ir", "Ir", "Ir", "Ir", "Mo", "Mo", "Mo", "Mo", "Ir", "Ir", "Ir", "Ir", "Ir", "Ir", "Ir", "Ir", "Ir", "Ir", "Ir", "Ir", "Mo", "Mo", "Mo", "Mo", "Ir", "Ir", "Ir", "Ir", "Ir", "Ir", "Ir", "Ir", "Ir", "Ir", "Ir", "Ir", "Mo", "Mo"], "cartesian_positions_angstrom": [[-0.465, 4.029, -16.886], [-6.899, 4.103, -16.869], [-6.942, 1.487, -16.876], [-0.42, 1.419, -16.835], [-9.029, 2.75, -15.964], [-2.574, 2.747, -15.829], [-8.979, 0.128, -15.788], [-2.516, 0.171, -15.731], [-5.202, 0.323, -15.158], [-11.615, 5.212, -15.122], [-5.222, 2.941, -15.057], [-11.641, 2.585, -15.026], [-0.819, 3.913, -14.191], [-7.43, 1.742, -14.097], [-0.605, 1.182, -13.736], [-9.502, 3.798, -13.705], [-3.419, 4.2, -13.629], [-6.986, 4.488, -13.615], [-3.372, 1.634, -13.58], [-10.035, 1.201, -13.464], [-11.747, 3.442, -12.428], [-5.437, 2.403, -12.296], [-3.589, 5.246, -12.077], [-1.742, 2.866, -11.999], [-0.599, 1.051, -11.911], [-6.491, 4.613, -11.907], [-8.192, 2.587, -11.876], [-10.628, 0.922, -11.813], [-11.426, 3.364, -10.425], [-4.914, 3.012, -10.413], [-4.782, 5.018, -10.383], [-1.56, 0.108, -10.271], [-1.657, 3.354, -10.182], [-11.301, 0.083, -10.145], [-8.002, 5.089, -10.084], [-8.141, 3.14, -10.084], [-3.227, 0.587, -9.373], [-6.35, 0.516, -9.351], [-9.886, 2.593, -9.354], [-3.306, 2.555, -9.358], [-12.951, 2.672, -9.347], [-9.613, 0.613, -9.286], [-12.912, 0.697, -9.268], [-6.425, 2.488, -9.273], [-3.228, 5.203, -7.485], [-3.262, 3.219, -7.515], [-9.761, 3.219, -7.497], [-0.005, 3.258, -7.478], [-6.436, 5.175, -7.427], [-6.473, 3.197, -7.466], [-0.001, 5.235, -7.41], [-9.701, 5.197, -7.4], [-8.062, 0.607, -6.541], [-4.83, 0.611, -6.537], [-1.634, 0.634, -6.538], [-11.32, 0.63, -6.523], [-1.637, 2.616, -6.549], [-8.124, 2.591, -6.55], [-11.362, 2.608, -6.513], [-4.845, 2.588, -6.513], [-4.855, 0.001, -4.651], [-4.858, 3.247, -4.676], [-1.623, 0.005, -4.657], [-1.621, 3.248, -4.69], [-11.336, 0.003, -4.642], [-11.337, 3.252, -4.67], [-8.094, -0.003, -4.65], [-8.101, 3.241, -4.695], [-6.478, 2.62, -3.74], [-6.478, 0.64, -3.74], [-3.239, 2.62, -3.74], [-3.239, 0.64, -3.74], [0.0, 2.62, -3.74], [0.0, 0.64, -3.74], [-9.716, 2.62, -3.74], [-9.716, 0.64, -3.74], [-3.239, 0.008, -1.87], [-3.239, 3.253, -1.87], [0.0, 0.008, -1.87], [0.0, 3.253, -1.87], [-9.716, 0.008, -1.87], [-9.716, 3.253, -1.87], [-6.478, 0.008, -1.87], [-6.478, 3.253, -1.87], [-4.858, 2.62, -0.935], [-4.858, 0.64, -0.935], [-1.619, 2.62, -0.935], [-1.619, 0.64, -0.935], [-11.336, 2.62, -0.935], [-11.336, 0.64, -0.935], [-8.097, 2.62, -0.935], [-8.097, 0.64, -0.935], [-1.619, 0.008, 0.935], [-1.619, 3.253, 0.935], [-11.336, 0.008, 0.935], [-11.336, 3.253, 0.935], [-8.097, 0.008, 0.935], [-8.097, 3.253, 0.935], [-4.858, 0.008, 0.935], [-4.858, 3.253, 0.935], [-3.239, 2.62, 1.87], [-3.239, 0.64, 1.87], [0.0, 2.62, 1.87], [0.0, 0.64, 1.87], [-9.716, 2.62, 1.87], [-9.716, 0.64, 1.87], [-6.478, 2.62, 1.87], [-6.478, 0.64, 1.87], [0.0, 0.008, 3.74], [0.0, 3.253, 3.74], [-9.716, 0.008, 3.74], [-9.716, 3.253, 3.74], [-6.478, 0.008, 3.74], [-6.478, 3.253, 3.74], [-3.239, 0.008, 3.74], [-3.239, 3.253, 3.74], [-1.613, 2.638, 4.656], [-1.62, 0.658, 4.694], [-11.332, 2.642, 4.661], [-11.352, 0.664, 4.659], [-8.091, 2.585, 4.623], [-8.1, 0.605, 4.7], [-4.855, 2.607, 4.66], [-4.873, 0.623, 4.683], [-4.967, 5.121, 6.482], [-11.474, 5.294, 6.502], [-8.146, 5.137, 6.532], [-1.554, 3.336, 6.517], [-7.964, 3.161, 6.511], [-1.618, 0.085, 6.572], [-11.244, 3.316, 6.542], [-4.83, 3.156, 6.589], [-9.799, 0.673, 7.332], [-3.34, 0.627, 7.369], [-9.615, 2.65, 7.405], [-3.147, 2.615, 7.441], [-6.438, 2.377, 7.473], [-12.901, 2.824, 7.49], [-0.044, 0.846, 7.551], [-6.559, 0.377, 7.575], [-3.83, 0.156, 9.143], [-10.267, 0.376, 9.142], [-12.166, 3.868, 9.147], [-8.591, 2.698, 9.201], [-2.219, 3.026, 9.21], [-5.449, 2.063, 9.248], [-6.615, 5.009, 9.512], [-0.102, 0.782, 9.545], [-8.805, 4.318, 10.722], [-2.277, 1.423, 10.743], [-2.187, 4.071, 10.796], [-8.645, 1.702, 10.812], [-11.566, 3.933, 10.86], [-5.025, 1.802, 10.968], [-11.224, 1.452, 11.332], [-4.758, 4.35, 11.346], [-6.894, 0.387, 12.246], [-0.397, 0.149, 12.25], [-0.438, 2.774, 12.315], [-6.911, 2.996, 12.32], [-3.091, 2.871, 12.907], [-9.554, 2.894, 12.919], [-9.509, 0.25, 12.99], [-3.025, 0.287, 12.995], [-11.65, 4.167, 14.002], [-5.178, 1.598, 14.009], [-11.602, 1.551, 14.043], [-5.131, 4.217, 14.049], [-7.813, 1.592, 14.507], [-1.323, 4.174, 14.506], [-7.786, 4.212, 14.6], [-1.306, 1.557, 14.593], [-9.883, 2.89, 15.656], [-3.403, 0.283, 15.659], [-9.88, 0.258, 15.664], [-3.408, 2.877, 15.645], [-6.044, 0.287, 16.212], [-12.508, 2.886, 16.211], [-6.038, 2.882, 16.216], [-12.513, 0.253, 16.21], [-8.134, 1.58, 17.291], [-1.652, 4.191, 17.276], [-8.103, 4.191, 17.322], [-1.621, 1.578, 17.306], [-10.787, 1.58, 17.847], [-4.312, 4.191, 17.842], [-10.759, 4.197, 17.876], [-4.29, 1.575, 17.86], [-12.851, 2.906, 18.94], [-6.387, 0.269, 18.941], [-12.856, 0.276, 18.938], [-6.377, 2.862, 18.947], [-9.008, 0.28, 19.52], [-2.543, 2.899, 19.45], [-9.008, 2.876, 19.503], [-2.53, 0.267, 19.49], [-11.104, 1.616, 20.556], [-4.642, 4.161, 20.562], [-11.092, 4.221, 20.677], [-4.609, 1.543, 20.659]]}, "structure_relaxed_in_r2scan": {"lattice_angstrom": [[0.0, 5.226, 0.0], [-12.955, 0.0, 0.0], [6.162, 0.13, 38.01]], "species": ["Mo", "Ir", "Mo", "Ir", "Ir", "Ir", "Ir", "Ir", "Ir", "Ir", "Ir", "Ir", "Ir", "Ir", "Mo", "Ir", "Mo", "Mo", "Ir", "Mo", "Zn", "Zn", "O", "Zn", "O", "O", "Zn", "O", "O", "O", "Zn", "Zn", "O", "Zn", "Zn", "O", "O", "O", "Zn", "Zn", "Zn", "O", "O", "Zn", "Zn", "O", "O", "O", "Zn", "O", "Zn", "Zn", "O", "O", "O", "O", "Zn", "Zn", "Zn", "Zn", "Zn", "O", "Zn", "O", "Zn", "O", "Zn", "O", "Zn", "O", "Zn", "O", "Zn", "O", "Zn", "O", "Zn", "O", "Zn", "O", "Zn", "O", "Zn", "O", "Zn", "O", "Zn", "O", "Zn", "O", "Zn", "O", "Zn", "O", "Zn", "O", "Zn", "O", "Zn", "O", "Zn", "O", "Zn", "O", "Zn", "O", "Zn", "O", "Zn", "O", "Zn", "O", "Zn", "O", "Zn", "O", "Zn", "O", "Zn", "O", "Zn", "O", "Zn", "O", "Zn", "Zn", "Zn", "O", "O", "Zn", "O", "O", "O", "O", "Zn", "Zn", "Zn", "Zn", "O", "O", "Zn", "Zn", "O", "O", "O", "O", "Zn", "Zn", "Ir", "Ir", "Mo", "Mo", "Mo", "Mo", "Ir", "Ir", "Ir", "Ir", "Ir", "Ir", "Ir", "Ir", "Ir", "Ir", "Ir", "Ir", "Mo", "Mo", "Mo", "Mo", "Ir", "Ir", "Ir", "Ir", "Ir", "Ir", "Ir", "Ir", "Ir", "Ir", "Ir", "Ir", "Mo", "Mo", "Mo", "Mo", "Ir", "Ir", "Ir", "Ir", "Ir", "Ir", "Ir", "Ir", "Ir", "Ir", "Ir", "Ir", "Mo", "Mo"], "cartesian_positions_angstrom": [[-0.467, 4.027, -16.886], [-6.898, 4.121, -16.878], [-6.945, 1.5, -16.853], [-0.428, 1.412, -16.842], [-9.034, 2.749, -15.996], [-2.595, 2.738, -15.836], [-8.98, 0.14, -15.805], [-2.512, 0.167, -15.722], [-5.203, 0.331, -15.191], [-11.601, 5.21, -15.115], [-5.229, 2.979, -15.007], [-11.632, 2.565, -15.032], [-0.806, 3.89, -14.233], [-7.419, 1.726, -14.12], [-0.64, 1.201, -13.76], [-9.461, 3.838, -13.736], [-3.386, 4.201, -13.623], [-7.007, 4.524, -13.589], [-3.385, 1.594, -13.58], [-10.024, 1.211, -13.478], [-11.632, 3.439, -12.43], [-5.432, 2.429, -12.283], [-3.641, 5.232, -12.076], [-1.717, 2.888, -12.003], [-0.642, 1.05, -11.936], [-6.513, 4.622, -11.883], [-8.235, 2.64, -11.882], [-10.657, 1.034, -11.815], [-11.437, 3.402, -10.387], [-4.931, 3.027, -10.385], [-4.803, 5.032, -10.4], [-1.553, 0.125, -10.308], [-1.656, 3.369, -10.175], [-11.296, 0.122, -10.206], [-8.001, 5.097, -10.114], [-8.139, 3.15, -10.061], [-3.221, 0.598, -9.385], [-6.353, 0.526, -9.34], [-9.892, 2.612, -9.367], [-3.308, 2.566, -9.381], [-12.954, 2.693, -9.343], [-9.609, 0.63, -9.296], [-12.908, 0.718, -9.278], [-6.441, 2.498, -9.265], [-3.223, 5.209, -7.513], [-3.264, 3.226, -7.512], [-9.761, 3.23, -7.484], [-0.008, 3.271, -7.457], [-6.435, 5.18, -7.438], [-6.473, 3.204, -7.441], [0.002, 5.247, -7.44], [-9.704, 5.209, -7.431], [-8.065, 0.612, -6.54], [-4.825, 0.612, -6.536], [-1.633, 0.639, -6.54], [-11.32, 0.638, -6.522], [-1.641, 2.62, -6.557], [-8.129, 2.595, -6.556], [-11.362, 2.615, -6.518], [-4.842, 2.589, -6.519], [-4.854, 0.001, -4.663], [-4.857, 3.248, -4.666], [-1.622, 0.006, -4.673], [-1.622, 3.249, -4.682], [-11.336, 0.004, -4.657], [-11.337, 3.254, -4.659], [-8.095, -0.003, -4.664], [-8.101, 3.241, -4.685], [-6.478, 2.62, -3.74], [-6.478, 0.64, -3.74], [-3.239, 2.62, -3.74], [-3.239, 0.64, -3.74], [0.0, 2.62, -3.74], [0.0, 0.64, -3.74], [-9.716, 2.62, -3.74], [-9.716, 0.64, -3.74], [-3.239, 0.008, -1.87], [-3.239, 3.253, -1.87], [0.0, 0.008, -1.87], [0.0, 3.253, -1.87], [-9.716, 0.008, -1.87], [-9.716, 3.253, -1.87], [-6.478, 0.008, -1.87], [-6.478, 3.253, -1.87], [-4.858, 2.62, -0.935], [-4.858, 0.64, -0.935], [-1.619, 2.62, -0.935], [-1.619, 0.64, -0.935], [-11.336, 2.62, -0.935], [-11.336, 0.64, -0.935], [-8.097, 2.62, -0.935], [-8.097, 0.64, -0.935], [-1.619, 0.008, 0.935], [-1.619, 3.253, 0.935], [-11.336, 0.008, 0.935], [-11.336, 3.253, 0.935], [-8.097, 0.008, 0.935], [-8.097, 3.253, 0.935], [-4.858, 0.008, 0.935], [-4.858, 3.253, 0.935], [-3.239, 2.62, 1.87], [-3.239, 0.64, 1.87], [0.0, 2.62, 1.87], [0.0, 0.64, 1.87], [-9.716, 2.62, 1.87], [-9.716, 0.64, 1.87], [-6.478, 2.62, 1.87], [-6.478, 0.64, 1.87], [0.0, 0.008, 3.74], [0.0, 3.253, 3.74], [-9.716, 0.008, 3.74], [-9.716, 3.253, 3.74], [-6.478, 0.008, 3.74], [-6.478, 3.253, 3.74], [-3.239, 0.008, 3.74], [-3.239, 3.253, 3.74], [-1.613, 2.638, 4.668], [-1.62, 0.66, 4.684], [-11.334, 2.645, 4.682], [-11.353, 0.668, 4.645], [-8.091, 2.587, 4.637], [-8.101, 0.609, 4.686], [-4.855, 2.61, 4.685], [-4.873, 0.628, 4.668], [-4.98, 5.134, 6.484], [-11.489, 5.304, 6.501], [-8.155, 5.15, 6.543], [-1.558, 3.351, 6.507], [-7.973, 3.177, 6.509], [-1.63, 0.099, 6.584], [-11.253, 3.325, 6.552], [-4.834, 3.167, 6.602], [-9.816, 0.685, 7.311], [-3.357, 0.648, 7.354], [-9.62, 2.661, 7.423], [-3.148, 2.628, 7.464], [-6.462, 2.4, 7.514], [-12.92, 2.841, 7.53], [-0.051, 0.859, 7.543], [-6.564, 0.395, 7.556], [-3.806, 0.121, 9.132], [-10.252, 0.413, 9.139], [-12.198, 3.841, 9.169], [-8.559, 2.666, 9.179], [-2.164, 3.042, 9.188], [-5.499, 2.07, 9.269], [-6.6, 5.016, 9.513], [-0.111, 0.784, 9.553], [-8.809, 4.274, 10.71], [-2.303, 1.477, 10.737], [-2.19, 4.084, 10.794], [-8.649, 1.686, 10.812], [-11.556, 3.969, 10.846], [-5.011, 1.781, 10.952], [-11.246, 1.445, 11.362], [-4.768, 4.353, 11.378], [-6.904, 0.4, 12.233], [-0.413, 0.142, 12.237], [-0.43, 2.786, 12.319], [-6.904, 2.988, 12.318], [-3.085, 2.876, 12.901], [-9.552, 2.892, 12.906], [-9.494, 0.242, 12.967], [-3.007, 0.295, 12.979], [-11.648, 4.166, 13.992], [-5.17, 1.6, 14.001], [-11.6, 1.548, 14.028], [-5.128, 4.218, 14.032], [-7.804, 1.584, 14.483], [-1.313, 4.183, 14.487], [-7.786, 4.21, 14.628], [-1.307, 1.555, 14.63], [-9.889, 2.885, 15.641], [-3.41, 0.281, 15.653], [-9.878, 0.262, 15.649], [-3.418, 2.884, 15.636], [-6.035, 0.287, 16.211], [-12.5, 2.883, 16.211], [-6.039, 2.887, 16.221], [-12.502, 0.256, 16.21], [-8.125, 1.574, 17.299], [-1.641, 4.196, 17.276], [-8.103, 4.188, 17.321], [-1.622, 1.58, 17.307], [-10.771, 1.579, 17.847], [-4.298, 4.192, 17.84], [-10.752, 4.192, 17.858], [-4.282, 1.577, 17.851], [-12.836, 2.906, 18.944], [-6.37, 0.262, 18.932], [-12.834, 0.28, 18.933], [-6.367, 2.861, 18.945], [-8.976, 0.273, 19.528], [-2.515, 2.899, 19.434], [-8.982, 2.876, 19.503], [-2.5, 0.278, 19.487], [-11.077, 1.619, 20.512], [-4.62, 4.156, 20.536], [-11.089, 4.209, 20.706], [-4.602, 1.548, 20.687]]}}, {"contact_face": "(0001)", "contact_strains_percent": [2.0, -5.0], "area_angstrom2": 50.8, "formula": "Ir36Mo12O48Zn48", "electron_barrier_eV": 0.26, "hole_barrier_eV": 2.24, "interface_energy_J_per_m2": 2.39, "k_mesh": [6, 4, 1], "largest_force_eV_per_angstrom": 0.091, "relaxation_settled": true, "thickest_mixed_layer_angstrom": 0.0, "contact_atoms": 48, "contact_atoms_over_3.6_angstrom_from_the_semiconductors": 32, "structure_from_the_learned_potential": {"lattice_angstrom": [[0.0, 5.226, 0.0], [-9.716, 0.0, 0.0], [4.856, 0.021, 36.147]], "species": ["Ir", "Mo", "Mo", "Ir", "Ir", "Ir", "Ir", "Ir", "Ir", "Ir", "Mo", "Ir", "Ir", "Ir", "Ir", "Mo", "O", "Zn", "O", "Zn", "O", "Zn", "Zn", "O", "Zn", "Zn", "O", "O", "O", "Zn", "O", "O", "Zn", "Zn", "O", "O", "Zn", "Zn", "O", "Zn", "Zn", "O", "Zn", "O", "Zn", "O", "Zn", "O", "Zn", "O", "Zn", "O", "Zn", "O", "Zn", "O", "Zn", "O", "Zn", "O", "Zn", "O", "Zn", "O", "Zn", "O", "Zn", "O", "Zn", "O", "Zn", "O", "Zn", "O", "Zn", "O", "Zn", "O", "Zn", "O", "Zn", "O", "Zn", "O", "Zn", "O", "Zn", "O", "Zn", "O", "Zn", "Zn", "O", "O", "Zn", "Zn", "O", "O", "Zn", "O", "O", "O", "Zn", "Zn", "O", "Zn", "Zn", "O", "Zn", "O", "Zn", "O", "Mo", "Ir", "Ir", "Ir", "Ir", "Mo", "Ir", "Ir", "Ir", "Ir", "Ir", "Ir", "Ir", "Mo", "Mo", "Ir", "Mo", "Mo", "Ir", "Ir", "Ir", "Ir", "Ir", "Ir", "Ir", "Ir", "Mo", "Mo", "Ir", "Ir", "Ir", "Ir"], "cartesian_positions_angstrom": [[-2.437, 1.108, -14.803], [-9.693, 5.035, -14.726], [-4.824, 2.414, -14.716], [-7.314, 3.712, -14.767], [-7.322, 1.12, -14.763], [-4.865, 5.023, -14.731], [-0.052, 2.454, -14.713], [-2.481, 3.723, -14.659], [-1.526, 5.095, -12.64], [-6.396, 2.376, -12.633], [-6.528, 5.044, -12.648], [-3.939, 1.165, -12.593], [-8.906, 1.102, -12.589], [-8.791, 3.696, -12.509], [-4.148, 3.739, -12.456], [-1.685, 2.475, -12.257], [-1.613, 2.916, -10.368], [-4.827, 0.212, -10.312], [-4.727, 3.444, -10.302], [-8.156, 0.146, -10.276], [-8.23, 3.391, -10.27], [-1.613, 0.092, -10.196], [-6.478, 2.724, -9.572], [-6.486, 0.724, -9.376], [-3.285, 2.594, -9.302], [-9.673, 2.57, -9.28], [-3.226, 0.616, -9.244], [-0.017, 0.603, -9.21], [-6.474, 3.26, -7.601], [-6.477, 5.241, -7.514], [-3.24, 3.227, -7.457], [-0.002, 3.22, -7.439], [-3.252, 5.201, -7.381], [-9.707, 5.193, -7.354], [-4.889, 0.632, -6.541], [-8.061, 0.63, -6.536], [-4.906, 2.61, -6.574], [-8.044, 2.607, -6.574], [-1.628, 0.61, -6.512], [-1.625, 2.577, -6.522], [-4.862, 0.001, -4.665], [-4.859, 3.238, -4.705], [-1.62, -0.004, -4.641], [-1.62, 3.244, -4.678], [-8.093, 0.0, -4.662], [-8.095, 3.238, -4.705], [-6.478, 2.62, -3.74], [-6.478, 0.64, -3.74], [-3.239, 2.62, -3.74], [-3.239, 0.64, -3.74], [0.0, 2.62, -3.74], [0.0, 0.64, -3.74], [-3.239, 0.008, -1.87], [-3.239, 3.253, -1.87], [0.0, 0.008, -1.87], [0.0, 3.253, -1.87], [-6.478, 0.008, -1.87], [-6.478, 3.253, -1.87], [-4.858, 2.62, -0.935], [-4.858, 0.64, -0.935], [-1.619, 2.62, -0.935], [-1.619, 0.64, -0.935], [-8.097, 2.62, -0.935], [-8.097, 0.64, -0.935], [-1.619, 0.008, 0.935], [-1.619, 3.253, 0.935], [-8.097, 0.008, 0.935], [-8.097, 3.253, 0.935], [-4.858, 0.008, 0.935], [-4.858, 3.253, 0.935], [-3.239, 2.62, 1.87], [-3.239, 0.64, 1.87], [0.0, 2.62, 1.87], [0.0, 0.64, 1.87], [-6.478, 2.62, 1.87], [-6.478, 0.64, 1.87], [0.0, 0.008, 3.74], [0.0, 3.253, 3.74], [-6.478, 0.008, 3.74], [-6.478, 3.253, 3.74], [-3.239, 0.008, 3.74], [-3.239, 3.253, 3.74], [-1.616, 2.616, 4.667], [-1.618, 0.627, 4.704], [-8.101, 2.615, 4.664], [-8.099, 0.626, 4.705], [-4.857, 2.61, 4.642], [-4.858, 0.632, 4.678], [-4.857, 5.194, 6.525], [-4.853, 3.226, 6.512], [-1.574, 5.227, 6.576], [-8.152, 5.225, 6.577], [-8.134, 3.247, 6.537], [-1.59, 3.248, 6.543], [-6.488, 2.586, 7.358], [-3.229, 2.592, 7.381], [-6.48, 0.613, 7.444], [-3.24, 0.617, 7.457], [-9.718, 2.634, 7.518], [-0.005, 0.652, 7.607], [-6.458, 3.225, 9.214], [-3.261, 3.238, 9.244], [-6.521, 5.19, 9.288], [-3.197, 5.212, 9.306], [-9.712, 3.348, 9.378], [-0.007, 0.122, 9.577], [-4.864, 2.681, 10.196], [-7.969, 0.789, 10.275], [-8.04, 2.77, 10.272], [-1.758, 0.846, 10.303], [-1.659, 2.84, 10.314], [-4.869, 0.344, 10.362], [-4.806, 5.11, 12.257], [-2.36, 1.14, 12.458], [-7.423, 1.097, 12.502], [-7.32, 3.732, 12.59], [-2.556, 3.789, 12.591], [-9.678, 2.453, 12.644], [-0.112, 5.008, 12.635], [-4.982, 2.512, 12.643], [-4.02, 1.129, 14.649], [-6.449, 5.084, 14.714], [-1.633, 2.427, 14.732], [-8.896, 3.751, 14.763], [-8.899, 1.12, 14.766], [-1.681, 5.044, 14.719], [-6.53, 2.44, 14.728], [-4.059, 3.74, 14.805], [-0.006, 2.435, 16.977], [-4.865, 5.057, 16.96], [-7.301, 3.757, 16.961], [-2.46, 1.133, 16.972], [-4.883, 2.42, 16.956], [-0.027, 5.05, 16.972], [-7.303, 1.122, 16.978], [-2.447, 3.73, 16.972], [-8.903, 3.746, 19.175], [-4.061, 1.145, 19.186], [-6.495, 2.445, 19.187], [-1.638, 5.049, 19.172], [-8.913, 1.12, 19.176], [-4.058, 3.738, 19.171], [-1.623, 2.438, 19.177], [-6.482, 5.034, 19.189]]}, "structure_relaxed_in_r2scan": {"lattice_angstrom": [[0.0, 5.226, 0.0], [-9.716, 0.0, 0.0], [4.879, 0.034, 36.168]], "species": ["Ir", "Mo", "Mo", "Ir", "Ir", "Ir", "Ir", "Ir", "Ir", "Ir", "Mo", "Ir", "Ir", "Ir", "Ir", "Mo", "O", "Zn", "O", "Zn", "O", "Zn", "Zn", "O", "Zn", "Zn", "O", "O", "O", "Zn", "O", "O", "Zn", "Zn", "O", "O", "Zn", "Zn", "O", "Zn", "Zn", "O", "Zn", "O", "Zn", "O", "Zn", "O", "Zn", "O", "Zn", "O", "Zn", "O", "Zn", "O", "Zn", "O", "Zn", "O", "Zn", "O", "Zn", "O", "Zn", "O", "Zn", "O", "Zn", "O", "Zn", "O", "Zn", "O", "Zn", "O", "Zn", "O", "Zn", "O", "Zn", "O", "Zn", "O", "Zn", "O", "Zn", "O", "Zn", "O", "Zn", "Zn", "O", "O", "Zn", "Zn", "O", "O", "Zn", "O", "O", "O", "Zn", "Zn", "O", "Zn", "Zn", "O", "Zn", "O", "Zn", "O", "Mo", "Ir", "Ir", "Ir", "Ir", "Mo", "Ir", "Ir", "Ir", "Ir", "Ir", "Ir", "Ir", "Mo", "Mo", "Ir", "Mo", "Mo", "Ir", "Ir", "Ir", "Ir", "Ir", "Ir", "Ir", "Ir", "Mo", "Mo", "Ir", "Ir", "Ir", "Ir"], "cartesian_positions_angstrom": [[-2.46, 1.053, -14.834], [-9.709, 4.972, -14.71], [-4.83, 2.366, -14.714], [-7.327, 3.651, -14.787], [-7.327, 1.068, -14.801], [-4.878, 4.988, -14.777], [-0.072, 2.373, -14.763], [-2.473, 3.67, -14.694], [-1.548, 5.055, -12.651], [-6.407, 2.363, -12.66], [-6.532, 5.005, -12.665], [-3.98, 1.092, -12.613], [-8.87, 1.045, -12.627], [-8.827, 3.648, -12.575], [-4.12, 3.667, -12.506], [-1.714, 2.414, -12.27], [-1.616, 2.752, -10.393], [-4.823, 0.251, -10.302], [-4.724, 3.479, -10.314], [-8.142, 0.196, -10.295], [-8.222, 3.432, -10.292], [-1.598, 0.301, -10.223], [-6.475, 2.764, -9.58], [-6.48, 0.766, -9.342], [-3.308, 2.637, -9.305], [-9.646, 2.632, -9.284], [-3.235, 0.658, -9.204], [0.019, 0.657, -9.18], [-6.475, 3.275, -7.606], [-6.477, 5.26, -7.517], [-3.232, 3.242, -7.451], [-0.011, 3.242, -7.434], [-3.251, 5.216, -7.381], [-9.703, 5.215, -7.361], [-4.887, 0.646, -6.518], [-8.061, 0.647, -6.512], [-4.905, 2.626, -6.577], [-8.046, 2.626, -6.576], [-1.624, 0.624, -6.483], [-1.625, 2.593, -6.515], [-4.864, 0.002, -4.664], [-4.863, 3.245, -4.693], [-1.62, -0.009, -4.632], [-1.62, 3.244, -4.656], [-8.091, 0.001, -4.66], [-8.092, 3.245, -4.691], [-6.478, 2.62, -3.74], [-6.478, 0.64, -3.74], [-3.239, 2.62, -3.74], [-3.239, 0.64, -3.74], [0.0, 2.62, -3.74], [0.0, 0.64, -3.74], [-3.239, 0.008, -1.87], [-3.239, 3.253, -1.87], [0.0, 0.008, -1.87], [0.0, 3.253, -1.87], [-6.478, 0.008, -1.87], [-6.478, 3.253, -1.87], [-4.858, 2.62, -0.935], [-4.858, 0.64, -0.935], [-1.619, 2.62, -0.935], [-1.619, 0.64, -0.935], [-8.097, 2.62, -0.935], [-8.097, 0.64, -0.935], [-1.619, 0.008, 0.935], [-1.619, 3.253, 0.935], [-8.097, 0.008, 0.935], [-8.097, 3.253, 0.935], [-4.858, 0.008, 0.935], [-4.858, 3.253, 0.935], [-3.239, 2.62, 1.87], [-3.239, 0.64, 1.87], [0.0, 2.62, 1.87], [0.0, 0.64, 1.87], [-6.478, 2.62, 1.87], [-6.478, 0.64, 1.87], [0.0, 0.008, 3.74], [0.0, 3.253, 3.74], [-6.478, 0.008, 3.74], [-6.478, 3.253, 3.74], [-3.239, 0.008, 3.74], [-3.239, 3.253, 3.74], [-1.613, 2.614, 4.665], [-1.615, 0.632, 4.693], [-8.102, 2.613, 4.661], [-8.102, 0.632, 4.691], [-4.857, 2.602, 4.632], [-4.857, 0.631, 4.657], [-4.854, 5.203, 6.516], [-4.855, 3.235, 6.483], [-1.573, 5.237, 6.577], [-8.148, 5.238, 6.577], [-8.133, 3.258, 6.514], [-1.592, 3.257, 6.52], [-6.491, 2.598, 7.361], [-3.228, 2.6, 7.381], [-6.467, 0.626, 7.434], [-3.245, 0.626, 7.452], [-9.717, 2.645, 7.52], [-0.004, 0.661, 7.607], [-6.49, 3.262, 9.184], [-3.253, 3.265, 9.207], [-6.549, 5.235, 9.284], [-3.176, 5.242, 9.307], [-9.716, 3.376, 9.347], [-0.007, 0.151, 9.58], [-4.881, 2.859, 10.218], [-7.976, 0.818, 10.283], [-8.05, 2.804, 10.295], [-1.758, 0.869, 10.308], [-1.661, 2.866, 10.303], [-4.865, 0.198, 10.382], [-4.773, 5.057, 12.255], [-2.373, 1.081, 12.501], [-7.377, 1.064, 12.571], [-7.339, 3.686, 12.624], [-2.511, 3.733, 12.607], [-9.672, 2.423, 12.662], [-0.084, 5.006, 12.658], [-4.944, 2.478, 12.652], [-4.02, 1.087, 14.687], [-6.419, 5.015, 14.761], [-1.614, 2.405, 14.774], [-8.882, 3.712, 14.798], [-8.879, 1.069, 14.784], [-1.663, 5.008, 14.709], [-6.501, 2.389, 14.708], [-4.03, 3.697, 14.834], [0.01, 2.398, 16.98], [-4.845, 5.014, 16.953], [-7.28, 3.706, 16.973], [-2.447, 1.095, 16.986], [-4.863, 2.38, 16.976], [-0.013, 5.012, 16.961], [-7.293, 1.071, 16.979], [-2.438, 3.689, 16.998], [-8.883, 3.71, 19.178], [-4.05, 1.094, 19.193], [-6.485, 2.402, 19.212], [-1.624, 5.012, 19.184], [-8.892, 1.078, 19.167], [-4.036, 3.686, 19.186], [-1.6, 2.4, 19.204], [-6.466, 4.995, 19.189]]}}], "notes_on_the_results": {"notes": ["at electron barriers under 0.37 eV the Fermi level is inside r²SCAN's own conduction band, whose electrons may hold the barrier up", "the search could add or remove atoms at the chemical potentials given, as if from a reservoir, and the interface energy includes what that gained; had the two crystals been their only source, with pure elements left over, the same cells would give 2.29 J/m², or less if those elements reacted in turn"]}, "run_times": ["structure search with the learned potential PET-MAD, 3 runs (144 to 206 atoms): 682 to 1,154 s each on 16 vCPUs (AMD EPYC, Intel Xeon).", "r²SCAN relaxation in our DFT code, 3 runs (144 to 206 atoms): 420 to 939 s each on 16 vCPUs (AMD EPYC).", "r²SCAN single point in our DFT code (206 atoms): 2,301 s on 16 vCPUs (AMD EPYC).", "r²SCAN single point in our DFT code, 2 runs (144 to 200 atoms): 314 to 326 s each on 16 vCPUs (AMD EPYC)."]}